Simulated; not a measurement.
{"formula": "Zn2P4O12·8H2O", "space_group": "P-1", "property": "elastic stiffness", "method": {"name": "r²SCAN, from the stresses under strains of about 1% with the atoms relaxed, at 0 K", "program": "dft", "known_error": "In our tests of r²SCAN on semiconductors and insulators without moments, the bulk modulus was typically 6% from the measured one (167 crystals), and the shear modulus 4%, mostly too high (57)."}, "notes": ["The constants are the independent ones, in Voigt's notation, with x along a and y in the plane of a and b.", "The first three moduli are a polycrystal's, as Hill's means of Reuss's and Voigt's bounds, and they give the sound speeds and the Debye temperature. The hydrostatic bulk modulus is a single crystal's, in the limit of zero pressure. The minimum conductivity is Cahill's estimate of what vibrations alone would carry in the same solid fully disordered, at high temperature, and isn't the crystal's.", "An elastically stable crystal can still have unstable vibrations.", "The remaining notes are on the crystal's structure and ground state.", "A real form can lie above another if it is made at high pressure or temperature. DFT can also misrank two forms, as r²SCAN puts rutile above anatase, and hcp Co above bcc.", "The gap in r²SCAN is typically 20 to 30% too narrow, by our tests."], "caution": "The crystal's structure or ground state is in some doubt; see the notes after the results.", "structure": {"cell": {"a": 7.066, "b": 7.121, "c": 8.619, "alpha": 101.37, "beta": 106.19, "gamma": 96.43}, "sites": [["Zn", "1a", 0, 0, 0], ["Zn", "1g", 0, 0.5, 0.5], ["H", "2i", 0.0228, 0.3553, 0.7778], ["H", "2i", 0.1685, 0.5441, 0.2601], ["H", "2i", 0.1997, 0.7724, 0.8679], ["H", "2i", 0.2527, 0.324, 1.0216], ["H", "2i", 0.2702, 0.1704, 0.8721], ["H", "2i", 0.3323, 0.8755, 0.0542], ["H", "2i", 0.4214, 0.652, 0.1802], ["H", "2i", 0.4868, 0.4789, 0.712], ["P", "2i", 0.2703, 0.1749, 0.4157], ["P", "2i", 0.34, 0.9054, 0.6302], ["O", "2i", 0.0452, 0.5605, 0.2872], ["O", "2i", 0.1679, 0.1314, 0.2351], ["O", "2i", 0.1729, 0.2227, 0.9225], ["O", "2i", 0.1975, 0.8133, 0.9826], ["O", "2i", 0.2027, 0.7487, 0.6566], ["O", "2i", 0.2429, 0.3515, 0.5275], ["O", "2i", 0.2143, 0.9851, 0.4796], ["O", "2i", 0.395, 0.5221, 0.1972], ["O", "2i", 0.4461, 0.0705, 0.7771], ["O", "2i", 0.5082, 0.1949, 0.4521]], "relaxed_in": "r²SCAN", "starting_structure": "a measured one from the Crystallography Open Database"}, "values": {"bulk_modulus_GPa": 38.0, "shear_modulus_GPa": 16.5, "young_modulus_GPa": 43.2, "poisson_ratio": 0.31, "elastically_stable": true, "elastic_constants_GPa": {"C11": 74.6, "C12": 27.7, "C13": 20.9, "C22": 59.1, "C23": 33.3, "C33": 55.2, "C44": 14.2, "C55": 21.1, "C66": 20.2, "C14": -0.1, "C15": -5.4, "C16": -7.0, "C24": 0.5, "C25": 4.9, "C26": -6.5, "C34": 8.5, "C35": 5.4, "C36": 1.3, "C45": -2.1, "C46": 0.8, "C56": 1.2}, "density_g_per_cm3": 2.44, "hydrostatic_bulk_modulus_GPa": 36.8, "bulk_modulus_bounds_GPa": [36.8, 39.2], "shear_modulus_bounds_GPa": [14.7, 18.2], "universal_anisotropy_index": 1.3, "bulk_over_shear_modulus": 2.31, "young_moduli_along_x_y_z_GPa": [56.2, 32.5, 29.1], "linear_compressibilities_along_x_y_z_per_TPa": [7.28, 7.39, 12.5], "longitudinal_sound_speed_km_per_s": 4.96, "transverse_sound_speed_km_per_s": 2.6, "mean_sound_speed_km_per_s": 2.91, "debye_temperature_K": 408, "minimum_lattice_thermal_conductivity_W_per_m_K": 1.3}, "ground_state": {"method": "r²SCAN", "program": "dft", "energy_above_hull_meV_per_atom": 22, "magnetic_order": "none"}, "notes_on_the_results": {"notes": ["The remaining notes are on the crystal's structure and ground state.", "The crystal lies 22 meV per atom above another structure of this formula, one from the Materials Project in space group P2_1/c."]}, "run_times": {"this_property": ["r²SCAN relaxation in a fixed cell for the elastic constants, 13 runs (42 atoms, 48 k-points): from 10 s (1 step) to 1.8 min (10 steps) on 16 vCPUs, summing to 9.2 min."]}}